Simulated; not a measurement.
{"step": "Al(N(CH3)2)2Cl* → Al(N(CH3)2)2* + Cl*", "face": "θ-CuAl₂(101)", "about": "Part of a network of reactions for the thermal atomic layer deposition of CuAl2 on itself. The slab was cut from the crystal at rev-vdW-DF2's lattice (a = 6.044, c = 4.870 Å), and is 6.3 Å thick, with its lowest 42% of atoms held and Al and Cu outermost. In rev-vdW-DF2 its surface energy is 20% above that of the lowest face that was tried, (001), at chemical potentials midway between those of the film's equilibria with its two neighbouring solids. In rev-vdW-DF2's tests of this slab with Cl, CO and an adatom, a finer k-mesh than the energies' moved an energy of adsorption by up to 0.03 eV (2.5%), a wider cell (where the site was the same) by 0.01 eV (1.1%), and more held layers by 0.11 eV (10.4%), where the percentages are of those energies' mean size. By rev-vdW-DF2's static energies this ending would take up more Al even at the film's Al-poor limit, so a lone fragment here binds to a face that would probably be partly covered. The film is taken to be this form of the crystal, though it may grow in another, or be amorphous.", "method": "Plane-wave PAW DFT in our DFT code. rev-vdW-DF2 made the structures and vibrations, from starts that learned potentials proposed, and r²SCAN+rVV10, optB88-vdW and RPBE are single points on those structures. optB88-vdW is close kin to rev-vdW-DF2, so their agreement shows little, and RPBE has no dispersion, so it binds large fragments too weakly. A star marks what is adsorbed. Each fragment is alone in its cell on a clean face, where a film that grows is crowded and rough. Energies are electronic, with no zero-point energy unless they say so. The slab is Al48Cu24, with its lowest 30 atoms held, in a cell of 1.41 nm² by 25 Å, with a dipole correction. Its k-mesh is 2×2 shifted for structures and 3×3 shifted for energies, which are extrapolated from a Gaussian smearing of 0.2 eV. Each energy had a search for lower electronic states. rev-vdW-DF2's also tested for a magnet, and the other methods have spin only where it found one. Wavenumbers are with the slab held still, so by the reduced mass the stretch of a bond to one of its atoms is too low, by up to about half where that atom is much the lighter. Reactants and products are each at their lowest found, and apart, from runs that aren't among those timed here. Free molecules and solids were relaxed in rev-vdW-DF2 too, in cells and meshes of their own, and each method has one cutoff for them and the slab. Atoms count as bonded within 1.22 times the sum of their covalent radii plus 0.1 Å, and hollows of different stacking aren't told apart.", "search": "The learned potential PET-MAD began 18 scans and 40 guesses with the bonds half made, and refined the lowest, which it also tried at 24 other places. Another learned potential climbed from 32 copies of the lowest tops. DFT tried 5 of the lowest paths, and a lower one may exist. Moves between sites and conformers are taken to be faster than the step. One calculator jumped between all these structures, which is the likely cause of any warning on its trajectory's energy.", "known_errors": ["Against 15 barriers of small molecules on Ru, Rh, Ir and NiAl, derived from measurements (three are those of functionals that match molecular beams, one of them RPBE), the mean absolute error was 0.41 eV (46% of the mean size) in rev-vdW-DF2, 0.50 (55%) in r²SCAN+rVV10, 0.35 (39%) in optB88-vdW and 0.16 (18%) in RPBE. On average rev-vdW-DF2 put the 7 from the gas 0.56 eV (77%) too low, the 5 splittings on the surface 0.29 eV (31%) too low and the 3 recombinations 0.28 eV (22%) too high. In rev-vdW-DF2, 29 differences between them of over 0.2 eV (0.87 on average) were 58% off, and 86% had the right sign. So rev-vdW-DF2 missed our pass mark (0.2 eV and 25%, with differences under 50% off and 85% right in sign). RPBE met it. Trends between faces are barely tested. No measured case had a halogen, a precursor or a large ligand, or was on Mo or a silicide.", "In all 26 whole reactions that were checked against tabulated enthalpies (of metal halides, carbonyls and RuO₄), all four methods put the way from the gaseous precursor to the film too far uphill, by a mean 1.6 to 1.9 eV a molecule (47% to 57% of the mean size). Their spread doesn't show this error, and how it's shared among the steps is unknown.", "A random 162 steps were searched again on PET-MAD alone, about three times as hard and from another seed. In rev-vdW-DF2 its top was over 0.1 eV lower (about 14% of a typical barrier) in 24, and that much higher in 11. Only 10 of the lower ones were converged saddles that lead to the products, and those were at most 0.5 eV lower.", "As a test of the program alone, VASP made r²SCAN+rVV10 single points on the same structures for 1099 steps of smaller fragments without spin. Its barriers differed from our DFT code's by a mean 0.004 eV (0.6% of their mean size), and by at most 0.03."], "outcome": "The top is a saddle that was converged on DFT's forces, with a negative curvature along its mode. DFT relaxations from its two sides gave the structures before and after it. Those could stop at 0.05 eV/Å, so either may be a shelf and no true minimum.", "top_above_the_reactants_eV": {"rev-vdW-DF2": 0.63, "r²SCAN+rVV10": 0.7, "optB88-vdW": 0.64, "RPBE": 0.38, "range": "0.32 eV, 54% of their mean size (0.07 eV without RPBE)"}, "top_above_the_free_molecule_eV": {"rev-vdW-DF2": -1.83, "r²SCAN+rVV10": -2.1, "optB88-vdW": -1.91, "RPBE": -0.52, "range": "1.58 eV, 99% of their mean size (0.27 eV without RPBE)", "signs": "agree"}, "reaction_energy_eV": {"rev-vdW-DF2": 0.47, "r²SCAN+rVV10": 0.44, "optB88-vdW": 0.6, "RPBE": 0.41, "range": "0.19 eV, 40% of their mean size (0.16 eV without RPBE)", "signs": "agree"}, "rates": {"about": "By transition-state theory, at kT/h over the highest in free energy of the top and the two sides, with no tunnelling, diffusion or count of equivalent paths. Where two fragments meet, a constant is per site, and is to be multiplied by both coverages. The adsorbate's atoms vibrate harmonically on a rigid slab, with imaginary modes and those under 50 cm⁻¹ raised to that, which understates the entropy of what is loosely bound.", "°C": [200, 300, 400], "forward": {"rev-vdW-DF2_zero_point_change_to_the_top_eV": -0.05, "rev-vdW-DF2_prefactor_over_the_top_at_300_°C_per_s": "8.7e+13", "log10_rate_constant_per_s": {"rev-vdW-DF2": [7.7, 8.8, 9.7], "r²SCAN+rVV10": [6.9, 8.2, 9.1], "optB88-vdW": [7.4, 8.5, 9.4], "RPBE": [9.4, 10.2, 10.8], "range": [2.5, 2.0, 1.7], "range_without_RPBE": [0.8, 0.6, 0.6]}}, "backward": {"rev-vdW-DF2_zero_point_change_to_the_top_eV": -0.01, "rev-vdW-DF2_prefactor_over_the_top_at_300_°C_per_s": "3.8e+13", "log10_rate_constant_per_s": {"rev-vdW-DF2": [12.0, 12.3, 12.5], "r²SCAN+rVV10": [10.9, 11.4, 11.7], "optB88-vdW": [13.0, 13.1, 13.1], "RPBE": [13.0, 13.1, 13.1], "range": [2.1, 1.7, 1.4], "range_without_RPBE": [2.1, 1.7, 1.4]}}, "from_the_gas": {"about": "Of an ideal gas that is trapped at every collision, and then either leaves or takes this step, on 15 sites a nm².", "collisions_per_site_and_s_at_10_Pa": [6600.0, 6000.0, 5500.0], "log10_chance_per_collision": {"rev-vdW-DF2": [0.0, 0.0, 0.0], "r²SCAN+rVV10": [0.0, 0.0, 0.0], "optB88-vdW": [0.0, 0.0, 0.0], "RPBE": [-1.5, -2.1, -2.6], "range": [1.5, 2.1, 2.6], "range_without_RPBE": [0.0, 0.0, 0.0]}}}, "in_rev-vdW-DF2": {"apart": {"Al(N(CH3)2)2Cl*": "Al to 2 Al and 1 Cu; N to 1 Al (×2)", "Al(N(CH3)2)2*": "Al to 4 Al and 1 Cu; N to 1 Al (×2)", "Cl*": "Cl to 1 Al and 1 Cu"}, "along_the_path": {"before": {"eV_against_the_top_on_the_structures_mesh": -0.05, "parting_Al1–Cl20_Å": 2.44, "bonded": "Al to 2 Al and 1 Cu; N to 1 Al; Cl to 1 Al"}, "top": {"eV_against_the_top_on_the_structures_mesh": 0.0, "parting_Al1–Cl20_Å": 3.03, "bonded": "Al to 3 Al and 1 Cu; N to 1 Al; Cl to 1 Al"}, "after": {"eV_against_the_top_on_the_structures_mesh": -0.08, "parting_Al1–Cl20_Å": 3.93, "bonded": "Al to 2 Al and 1 Cu; N to 1 Al; Cl to 1 Al and 1 Cu"}}, "at_the_top": {"bonds_to_the_slab_Å": {"Al1–Cu(s)": [2.32], "Al1–Al(s)": [2.96, 3.0, 3.15], "N15–Al(s)": [2.1], "Cl20–Al(s)": [2.22]}, "own_bonds_Å": {"Al1–N6": 1.79, "C2–N6": 1.45, "N6–C7": 1.45, "Al1–N15": 1.93, "C11–N15": 1.49, "N15–C16": 1.48}, "bader_charge_e": -0.41, "bader_charges_e": {"Al1": 2.08, "C2": 0.36, "N6": -1.41, "C7": 0.35, "C11": 0.27, "N15": -1.5, "C16": 0.28, "Cl20": -0.83}, "work_function_eV": {"clean": 4.6, "with_it": 4.08}, "d_band_centre_of_the_bonded_atoms_when_clean_eV": -3.3, "largest_move_of_a_slab_atom_Å": 0.55, "wavenumbers_cm-1": "64i 34 47 56 66 76 101 118 168 174 180 195 210 227 247 253 266 270 288 362 375 435 527 651 878 973 1012 1052 1068 1075 1082 1122 1131 1157 1203 1258 1383 1393 1409 1413 1413 1418 1422 1430 1432 1447 1450 1466 2859 2865 2888 2890 2900 2900 2953 2956 2959 2970 2997 3030", "structure_Å": "Al1 0.00 0.00 1.84; C2 -0.40 -0.32 4.68; H3 -1.03 0.28 5.35; H4 0.62 0.10 4.70; H5 -0.34 -1.35 5.10; N6 -0.93 -0.33 3.33; C7 -2.27 -0.89 3.27; H8 -2.65 -0.88 2.23; H9 -2.30 -1.94 3.62; H10 -2.98 -0.31 3.89; C11 1.04 2.52 2.52; H12 0.86 2.41 3.60; H13 1.81 3.29 2.35; H14 0.11 2.86 2.04; N15 1.49 1.23 1.93; C16 2.73 0.81 2.63; H17 3.49 1.61 2.56; H18 2.54 0.62 3.70; H19 3.14 -0.11 2.19; Cl20 1.75 -2.46 2.06; Al(s) 1.75 1.32 -0.15; Cu(s) -0.29 -0.36 -0.44; Al(s) 1.37 -2.07 -0.09; Al(s) -1.65 1.69 -0.02"}}, "notes": ["No barrier was sought between the gas and its adsorbed state."], "run_times": ["a search for a fragment's poses with the learned potential PET-MAD (92 atoms): 959 s on 16 vCPUs (Intel Xeon).", "a search for a step's saddles with the learned potential PET-MAD (92 atoms): 1,224 s on 16 vCPUs (AMD EPYC).", "rev-vdW-DF2 search for a saddle and its ends in our DFT code, with the learned potential PET-MAD choosing the steps, 2 runs (92 atoms): 335 to 2,063 s each on 16 vCPUs (Intel Xeon).", "rev-vdW-DF2 relaxation of a slab in our DFT code (72 atoms): 53 s on 16 vCPUs (Intel Xeon).", "rev-vdW-DF2 single point on a slab in our DFT code, with a search for lower electronic states, 3 runs (72 to 92 atoms): 18 to 871 s each on 16 vCPUs (AMD EPYC, Intel Xeon).", "r²SCAN+rVV10 single point on a slab in our DFT code, with a search for lower electronic states, 2 runs (72 to 92 atoms): 157 to 322 s each on 16 vCPUs (AMD EPYC, Intel Xeon).", "optB88-vdW single point on a slab in our DFT code, with a search for lower electronic states, 2 runs (72 to 92 atoms): 32 to 86 s each on 16 vCPUs (Intel Xeon).", "RPBE single point on a slab in our DFT code, with a search for lower electronic states, 2 runs (72 to 92 atoms): 27 to 118 s each on 16 vCPUs (AMD EPYC, Intel Xeon).", "searches for saddles and their ends with a learned potential, and not DFT (92 atoms): 19 s on one shared H100.", "rev-vdW-DF2 force constants of an adsorbate by finite differences in our DFT code, 4 runs (92 atoms): 448 to 1,430 s each on 16 vCPUs (AMD EPYC, Intel Xeon)."]}